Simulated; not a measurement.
{"material": "amorphous Ge₁₁Te₇₁Se₁₈", "nominal_atomic_percent": {"Ge": 11.0, "Se": 18.0, "Te": 71.0}, "how_its_cells_were_made": "A learned potential (a NEP) cooled 6 melts of about 100 atoms (starting temperature 1200 K) at 0.7 K/ps, under 0.3 GPa, and another, PET-MAD, annealed them. VASP, in r²SCAN+rVV10 without spin, then relaxed each glass's atoms and volume at 0 K. The melts were cooled under a load, which was chosen to bring six trial glasses near their measured densities. So fast a quench leaves more disorder than a real glass has, and the composition may really crystallise or unmix.", "cell": "Number 5 of 6. One cell's values scatter about the glass's.", "atoms_in_the_cell": {"Ge": 11, "Se": 18, "Te": 71}, "structure": {"method": "A learned potential's quench, last relaxed in r²SCAN+rVV10 by our DFT code.", "cubic_cell_side_angstrom": 15.24, "positions_angstrom": {"Ge": [[8.83, 13.41, 0.91], [0.17, 8.35, 1.46], [12.29, 12.82, 5.74], [5.19, 13.03, 8.21], [14.74, 10.12, 4.69], [13.73, 7.02, 13.38], [9.52, 11.2, 3.76], [11.62, 13.44, 13.82], [12.16, 13.04, 2.15], [7.2, 0.15, 10.27], [7.19, 11.87, 11.57]], "Se": [[13.59, 13.71, 3.93], [10.44, 14.68, 2.11], [12.86, 10.56, 6.1], [5.41, 11.43, 10.02], [14.96, 10.55, 2.31], [1.97, 7.98, 15.18], [13.17, 1.45, 15.21], [13.46, 13.28, 0.17], [0.14, 10.53, 13.37], [6.85, 6.99, 9.63], [13.32, 7.82, 0.35], [11.45, 10.81, 2.46], [12.32, 12.34, 11.81], [8.56, 13.8, 11.36], [7.71, 11.83, 2.31], [6.88, 14.73, 7.98], [9.85, 12.02, 14.5], [14.26, 7.79, 4.92]], "Te": [[3.06, 7.56, 9.47], [1.24, 1.91, 5.39], [13.0, 13.99, 7.93], [2.11, 2.13, 12.45], [7.31, 3.74, 7.3], [8.79, 1.84, 14.75], [4.67, 13.14, 2.49], [14.95, 4.72, 13.36], [15.08, 4.14, 2.68], [5.85, 9.27, 7.24], [14.61, 13.44, 11.69], [3.69, 10.63, 1.74], [14.73, 8.75, 11.66], [6.78, 3.86, 0.46], [8.03, 1.39, 3.85], [15.22, 1.27, 8.58], [3.18, 12.96, 12.14], [9.35, 10.1, 8.75], [8.88, 5.47, 5.85], [9.26, 7.32, 8.83], [4.66, 4.57, 4.03], [5.94, 11.53, 13.91], [11.41, 2.11, 5.56], [5.54, 11.7, 5.96], [9.09, 10.07, 11.5], [14.65, 1.45, 2.26], [7.04, 14.96, 15.11], [7.92, 4.18, 3.43], [4.47, 7.82, 5.31], [2.04, 3.91, 0.97], [3.02, 3.89, 6.35], [5.53, 0.76, 4.78], [3.9, 4.35, 12.41], [12.29, 5.9, 7.57], [7.86, 2.6, 10.9], [11.92, 4.22, 11.25], [8.97, 5.3, 14.76], [0.83, 7.41, 7.82], [1.89, 10.93, 5.37], [4.01, 2.13, 2.78], [9.24, 7.55, 2.34], [1.63, 14.41, 13.96], [11.17, 0.83, 7.96], [1.1, 7.03, 3.56], [2.25, 14.47, 2.41], [2.14, 6.44, 11.94], [2.68, 13.92, 8.4], [5.43, 8.87, 2.93], [13.4, 4.03, 5.8], [4.89, 0.68, 11.39], [10.66, 3.74, 2.3], [7.65, 5.94, 12.37], [1.93, 3.11, 9.46], [4.24, 1.68, 8.8], [9.7, 12.97, 5.66], [2.73, 10.56, 13.45], [9.72, 3.94, 9.34], [14.26, 5.78, 9.49], [12.67, 3.88, 14.97], [5.68, 7.5, 13.46], [11.27, 6.65, 12.48], [5.16, 5.42, 8.27], [1.67, 11.3, 8.1], [3.52, 1.07, 14.72], [10.94, 0.57, 13.08], [11.45, 6.12, 3.36], [8.87, 8.9, 4.76], [7.33, 9.3, 14.75], [3.38, 6.29, 1.5], [2.15, 14.54, 5.24], [13.98, 0.86, 11.04]]}}, "density": {"method": "The volume that VASP's r²SCAN+rVV10 gave after the learned potential's quench.", "known_error": "It was about 4% under the measured density in 32 chalcogenide glasses and films.", "g_per_cm3": 5.29}, "thermal_conductivity": {"method": "Calculated by the harmonic theory of Allen and Feldman, in r²SCAN+rVV10 without spin, by our plane-wave PAW DFT code. That relaxed the cell's atoms again at its volume, to 0.003 eV/Å, and found its force constants by perturbation theory, at 300 eV and Γ. They were interpolated to 4×4×4 wavevectors. The long-ranged forces of the Born charges are left out in this cell, where the filled and empty levels at that k-point, which may be a defect's, lie within 0.5 eV, and the levels there are smeared by 0.05 eV. A mode's diffusivity sums its couplings to the others by the heat flux, and we gave that sum's delta function a Gaussian's standard deviation of 0.27 meV, which is four spacings of the lower half of the modes. The modes have Bose–Einstein statistics, and the structure is frozen at every temperature. Anharmonicity, the long free paths of sound waves, any electrons' heat and a film's interfaces are left out.", "known_error": "It usually reads low, and it failed its check on changes. For about 35 chalcogenide glasses and films at room temperature, it gave a median of about 0.75 of the measured value, and 0.6 to 1.15 for eight in ten. Most bulk selenides read about 0.7, as did Ge₂Sb₂Te₅, the best-measured film, while one laboratory's films and two Te-rich glasses mostly read high. It followed the changes among bulk Ge–Ga–Se glasses, but among like tellurides it did worse than assuming none. Other temperatures are unchecked, and many such glasses soften or crystallise below 600 K.", "at_300_k_w_per_m_k": 0.126, "along_x_y_and_z_at_300_k_w_per_m_k": [0.119, 0.133, 0.126], "by_temperature_w_per_m_k": {"100 K": 0.12, "150 K": 0.124, "200 K": 0.125, "250 K": 0.126, "300 K": 0.126, "400 K": 0.127, "500 K": 0.127, "600 K": 0.127}}, "run_times": ["r²SCAN+rVV10 relaxation, perturbation theory and Allen–Feldman sums in our DFT code (100 atoms): 2,981 s on 16 vCPUs (AMD EPYC)."]}